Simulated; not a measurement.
{"formula": "ScWCr", "space_group": "Imma", "property": "magnetic ordering temperature, exchange couplings and magnons", "method": {"name": "r²SCAN linear response, with a classical Monte Carlo", "program": "The DFT code and UppASD 6.0.2"}, "notes": ["The spins are turned slightly, with all the electrons free to relax, and the energy is mapped on E = −Σ J e·e over pairs of unit vectors, so a positive J favours parallel spins.", "The Curie–Weiss temperature is much rougher than an ordering temperature, and can have the wrong sign where couplings compete.", "A coupling's neighbours are the number of such pairs that an atom of its first site has, on average.", "The values leave out spin–orbit coupling.", "The remaining notes are on the crystal's structure and ground state.", "r²SCAN puts the magnetic metals Cr, Fe and Co too low in energy beside many of their compounds, so one that has been made can seem unstable, most of all where that element is among its competing phases.", "r²SCAN can give a metal moments that are too large, or that the real one lacks, and can choose the wrong order.", "r²SCAN's large moments on Cr made several metals' volumes over 5% too large in our tests."], "caution": "Some of these results are doubtful; see the notes after them.", "structure": {"cell": {"a": 5.3, "b": 5.217, "c": 7.541}, "sites": [["Sc", "4e", 0, 0.25, 0.627], ["W", "4a", 0, 0, 0], ["Cr", "4c", 0.25, 0.25, 0.25]], "relaxed_in": "r²SCAN", "starting_structure": "a calculated one from the Alexandria database"}, "values": {"neel_temperature_K": 359, "mean_field_temperature_K": 815, "curie_weiss_temperature_K": -709, "model_keeps_the_order": true, "magnon_bandwidth_meV": 237, "fastest_magnon_speed_km_per_s": 76, "mean_spins_with_what_they_induce_μB": {"Cr": 2.19}, "chief_couplings": [{"pair": "Cr–Cr", "distance_Å": 2.65, "neighbours": 2, "spins": "opposed", "J_meV": -93.3}, {"pair": "Cr–Cr", "distance_Å": 4.58, "neighbours": 4, "spins": "parallel", "J_meV": 5.9}, {"pair": "Cr–Cr", "distance_Å": 5.22, "neighbours": 2, "spins": "parallel", "J_meV": 8.2}, {"pair": "Cr–Cr", "distance_Å": 5.3, "neighbours": 4, "spins": "opposed", "J_meV": 4.2}, {"pair": "Cr–Cr", "distance_Å": 5.3, "neighbours": 4, "spins": "opposed", "J_meV": 2.4}, {"pair": "Cr–Cr", "distance_Å": 5.3, "neighbours": 2, "spins": "parallel", "J_meV": -1.6}, {"pair": "Cr–Cr", "distance_Å": 5.85, "neighbours": 4, "spins": "opposed", "J_meV": -2.7}, {"pair": "Cr–Cr", "distance_Å": 7.54, "neighbours": 2, "spins": "parallel", "J_meV": -4.5}]}, "ground_state": {"method": "r²SCAN", "program": "dft", "energy_above_hull_meV_per_atom": 185, "magnetic_order": "antiferromagnetic"}, "notes_on_the_results": {"notes": ["In this calculation it is a metal.", "All of one atom's couplings add up to: Cr +211 meV. In such a sum each counts as positive where it favours this order. The model fades them out between 12 and 24 Å, and each sum is of the faded ones, though the chief couplings are given whole. In the model, parallel spins lie 197 meV per spin above this order, with the structure held.", "In the model this order is stable against every small turn, so no spiral, canting or other order lies lower.", "The magnons are from linear spin-wave theory without anisotropy. The long waves' speed in the slowest direction couldn't be settled. The higher magnons would be broadened by the electrons' spin flips.", "The response is on a k-mesh of 500 points, with a smearing of 0.1 eV.", "A metal's distant couplings converge slowly. In our test on 142 metals of up to 16 atoms, by the force theorem, a k-mesh 1.5 times as fine, with the couplings faded out by 36 Å, changed the mean-field temperature by a median 1%. It changed those stiffnesses and magnon speeds that we would give as values by a median 3%, and one in ten by over 14%, and it reversed the order's stability against small turns in 9 of the metals."]}, "run_times": {"this_property": ["r²SCAN single point (12 atoms, 72 k-points, spin-polarised, light settings): 12 s on 4 vCPUs (AMD EPYC).", "r²SCAN single point with exchange couplings (12 atoms, 500 k-points, spin-polarised): 8.1 min on 16 vCPUs (Intel Xeon).", "UppASD, classical Heisenberg Monte Carlo temperature scan with the model's ground state and spin waves (4 spins and 2,240 couplings per cell, supercells of some thousands of spins): 6.3 min on 4 vCPUs (Intel Xeon).", "Together these used 2.6 vCPU-hours."]}}